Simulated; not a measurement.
{"formula": "Ni6SbAs", "space_group": "P4/mmm", "property": "optical response and colour of a metal", "method": {"name": "r²SCAN", "program": "dft", "known_error": "In our tests on 21 metals, its reflectance near 633 nm missed the measured one by 4 percentage points in the median, but by 19 to 28 in copper, TiN and AuAl₂, and in an earlier test by 38 in VN."}, "notes": ["The spectrum is that of independent particles, without local fields or spin–orbit coupling. The free electrons' damping isn't calculated, but taken as 0.1 eV. The transitions between bands are smeared by 0.1 eV, and their lifetimes, which would smooth peaks and dips, are left out.", "A reflectance is a flat surface's at normal incidence, and the colour is that of its mirror reflection in daylight. They and ε are means over polarisations. The film is free-standing and has that mean ε, and the sunlight is AM1.5G. The sphere is far smaller than the wavelength, and a value for a range is a mean over photon energy.", "These are the figures of the magnetic order that is given, and can change much with that order. The plasma energy and colour can be far off if the moments are false.", "The lowest plasmon is taken as the first energy at which ε₁ rises through zero with an ε₂ under 2, or under 5 if that zero is sharp. The strongest peak of energy loss can lie far higher. Over 8 eV ε₁ often grazes zero, so the plasmon can be many eV wide, and another zero could have counted. Its energy hasn't been tested against measurement."], "caution": "The crystal's structure or ground state is in some doubt; see the notes after the results.", "values": {"unscreened_plasma_energy_of_free_electrons_eV": 3.72, "least_unscreened_plasma_energy_over_polarisations_eV": 3.33, "polarisation_of_plasmon_and_onset": "across c", "lowest_plasmon_eV": 17.57, "interband_onset_eV": null, "reflectance_percent": {"450 nm": 48, "550 nm": 60, "633 nm": 66, "650 nm": 66}, "permittivity_at_633_nm": {"ε1": -11, "ε2": 22}, "interband_ε2": {"0.5 eV": 32, "0.75 eV": 23, "1 eV": 30, "1.25 eV": 48, "1.5 eV": 49, "2 eV": 21, "3 eV": 10, "5 eV": 8.0}, "plasmonic_quality_−ε1/ε2_at_633_nm": 0.48, "colour_CIELAB": {"L*": 82, "a*": 1, "b*": 12, "C*": 12}, "sunlight_absorbed_by_an_opaque_piece_percent": 40, "daylight_through_a_10_nm_film_percent": 26, "width_of_hyperbolic_range_eV": 0.0, "absorption_of_a_small_sphere_in_water_um2_per_um3": {"400 to 700 nm": 19, "700 to 1350 nm": 3.0}, "mean_interband_ε2_from_800_to_2500_nm": 36}, "structure": {"cell": {"a": 3.639, "c": 7.213}, "sites": [["Ni", "1a", 0, 0, 0], ["Ni", "1b", 0, 0, 0.5], ["Ni", "4i", 0, 0.5, 0.2618], ["Sb", "1c", 0.5, 0.5, 0], ["As", "1d", 0.5, 0.5, 0.5]], "relaxed_in": "r²SCAN", "starting_structure": "a calculated one from the Alexandria database"}, "ground_state": {"method": "r²SCAN", "program": "dft", "energy_above_hull_meV_per_atom": 68, "magnetic_order": "ferromagnetic", "kind_of_order_is_decided_in_this_method": false}, "notes_on_the_results": {"notes": ["The free electrons' plasma energy is 3.72 eV (3.9 across c and 3.3 along c). The plasmon is given for light polarised across c, where the crystal conducts best. That polarisation's ε₁ first rises through zero at 0.72 eV, but with an ε₂ of 26 that is too damped to count as a plasmon. The lowest zero that is sharp, or has little loss, is the plasmon at 17.57 eV.", "Up to 8 eV, the mean ε₂ of the transitions between bands has local peaks of 55 at 1.4 eV and 13 at 4.0 eV. For light polarised across c, the ε₂ of the transitions between bands is already over 1 at 0.3 eV, the lowest energy that is looked at, so no onset is given. A clear window, in which it stays under 1 just above the plasmon, is looked for only where the plasmon lies under 5 eV.", "Between 0.5 and 5 eV, a small sphere of it in water absorbs with its most prominent peak at 3.48 eV, where its cross-section for each volume is 33 μm² per μm³ and ε is 1.1 + 9.0i. By 5 eV that cross-section has risen further, to 51. The sphere's plasmon needs ε₁ near −3.5 and a small ε₂.", "From 5.73 eV to 5.84 eV, ε₁ is negative for one polarisation and positive for another, and that is the widest of several such stretches. But to count as hyperbolic it has to be larger in size than ε₂ in both, and no such range is 0.05 eV wide. Within that stretch it comes nearest at 5.78 eV, where ε is 0.09 + 8.8i across c and −0.09 + 9.1i along c.", "The remaining notes are on the crystal's structure and ground state.", "The magnetic order is undecided, since the lowest states are too close to rank with confidence. DFT often gives a metal weak moments that the real one lacks, so this one's may not be real."]}, "run_times": {"this_property": ["r²SCAN single point with independent-particle optics (8 atoms, 968 k-points, 484-point k-mesh for the optics, 135 bands, k·p interpolation between the k-points, spin-polarised): 5.7 min on 4 vCPUs (Intel Xeon)."]}}